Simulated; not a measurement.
{"formula": "C20H30N4O10", "space_group": "P-1", "property": "electric field gradients and quadrupole couplings", "method": {"name": "r²SCAN+rVV10", "program": "dft", "known_error": "In our tests on 74 crystals, 83 quadrupole couplings of various elements lay typically 10% from the measured ones, and within 25% four times in five, though small ones can be far off."}, "notes": ["The gradients are for atoms at rest. Vzz is the tensor's principal value of largest size. A coupling is the size of eQVzz/h, for the isotope's tabulated quadrupole moment Q (Stone, IAEA, INDC(NDS)-0833, 2021). A site's number counts its element's sites in the structure's order.", "Our tests had no ²H, and no ¹⁴N in a molecule. Where water or a CH₃, NH₃ or NH₄ group turns, a measured coupling is an average, and can be far smaller.", "The remaining notes are on the crystal's structure and ground state.", "In a crystal of molecules, the gap in r²SCAN+rVV10 was typically 35 to 45% narrower than by G₀W₀ in our tests."], "caution": "Some of these results are doubtful; see the notes after them.", "values": {"sites": {"C1": {"Vzz_1e21_V_per_m2": -0.64, "asymmetry": 0.71}, "C2": {"Vzz_1e21_V_per_m2": 3.9, "asymmetry": 0.37}, "C3": {"Vzz_1e21_V_per_m2": 1.85, "asymmetry": 0.79}, "C4": {"Vzz_1e21_V_per_m2": -3.0, "asymmetry": 0.94}, "C5": {"Vzz_1e21_V_per_m2": 3.91, "asymmetry": 0.34}, "C6": {"Vzz_1e21_V_per_m2": 1.23, "asymmetry": 0.7}, "C7": {"Vzz_1e21_V_per_m2": -3.4, "asymmetry": 0.55}, "C8": {"Vzz_1e21_V_per_m2": 1.16, "asymmetry": 0.18}, "C9": {"Vzz_1e21_V_per_m2": 3.9, "asymmetry": 0.76}, "C10": {"Vzz_1e21_V_per_m2": 0.83, "asymmetry": 0.78}, "H1": {"Vzz_1e21_V_per_m2": 2.7, "asymmetry": 0.03, "isotope": "2H", "quadrupole_coupling_size_MHz": 0.187, "highest_NQR_line_MHz": 0.141}, "H2": {"Vzz_1e21_V_per_m2": 2.7, "asymmetry": 0.02, "isotope": "2H", "quadrupole_coupling_size_MHz": 0.187, "highest_NQR_line_MHz": 0.141}, "H3": {"Vzz_1e21_V_per_m2": 3.81, "asymmetry": 0.12, "isotope": "2H", "quadrupole_coupling_size_MHz": 0.263, "highest_NQR_line_MHz": 0.206}, "H4": {"Vzz_1e21_V_per_m2": 3.44, "asymmetry": 0.13, "isotope": "2H", "quadrupole_coupling_size_MHz": 0.238, "highest_NQR_line_MHz": 0.186}, "H5": {"Vzz_1e21_V_per_m2": 2.23, "asymmetry": 0.14, "isotope": "2H", "quadrupole_coupling_size_MHz": 0.154, "highest_NQR_line_MHz": 0.121}, "H6": {"Vzz_1e21_V_per_m2": 2.78, "asymmetry": 0.05, "isotope": "2H", "quadrupole_coupling_size_MHz": 0.192, "highest_NQR_line_MHz": 0.146}, "H7": {"Vzz_1e21_V_per_m2": 2.75, "asymmetry": 0.07, "isotope": "2H", "quadrupole_coupling_size_MHz": 0.19, "highest_NQR_line_MHz": 0.146}, "H8": {"Vzz_1e21_V_per_m2": 2.73, "asymmetry": 0.09, "isotope": "2H", "quadrupole_coupling_size_MHz": 0.189, "highest_NQR_line_MHz": 0.146}, "H9": {"Vzz_1e21_V_per_m2": 2.72, "asymmetry": 0.08, "isotope": "2H", "quadrupole_coupling_size_MHz": 0.188, "highest_NQR_line_MHz": 0.145}, "H10": {"Vzz_1e21_V_per_m2": 2.65, "asymmetry": 0.08, "isotope": "2H", "quadrupole_coupling_size_MHz": 0.183, "highest_NQR_line_MHz": 0.141}, "H11": {"Vzz_1e21_V_per_m2": 2.76, "asymmetry": 0.1, "isotope": "2H", "quadrupole_coupling_size_MHz": 0.191, "highest_NQR_line_MHz": 0.148}, "H12": {"Vzz_1e21_V_per_m2": 2.73, "asymmetry": 0.05, "isotope": "2H", "quadrupole_coupling_size_MHz": 0.189, "highest_NQR_line_MHz": 0.144}, "H13": {"Vzz_1e21_V_per_m2": 2.75, "asymmetry": 0.04, "isotope": "2H", "quadrupole_coupling_size_MHz": 0.19, "highest_NQR_line_MHz": 0.144}, "H14": {"Vzz_1e21_V_per_m2": 2.68, "asymmetry": 0.03, "isotope": "2H", "quadrupole_coupling_size_MHz": 0.185, "highest_NQR_line_MHz": 0.141}, "H15": {"Vzz_1e21_V_per_m2": 2.73, "asymmetry": 0.05, "isotope": "2H", "quadrupole_coupling_size_MHz": 0.189, "highest_NQR_line_MHz": 0.144}, "O1": {"Vzz_1e21_V_per_m2": -13.5, "asymmetry": 0.78, "isotope": "17O", "quadrupole_coupling_size_MHz": 8.38, "highest_NQR_line_MHz": 2.3}, "O2": {"Vzz_1e21_V_per_m2": 12.3, "asymmetry": 0.17, "isotope": "17O", "quadrupole_coupling_size_MHz": 7.64, "highest_NQR_line_MHz": 2.28}, "O3": {"Vzz_1e21_V_per_m2": -13.9, "asymmetry": 0.56, "isotope": "17O", "quadrupole_coupling_size_MHz": 8.59, "highest_NQR_line_MHz": 2.44}, "O4": {"Vzz_1e21_V_per_m2": -14.5, "asymmetry": 0.36, "isotope": "17O", "quadrupole_coupling_size_MHz": 8.99, "highest_NQR_line_MHz": 2.63}, "O5": {"Vzz_1e21_V_per_m2": -14.6, "asymmetry": 0.09, "isotope": "17O", "quadrupole_coupling_size_MHz": 9.02, "highest_NQR_line_MHz": 2.7}, "N1": {"Vzz_1e21_V_per_m2": -6.51, "asymmetry": 0.14, "Vzz_axis": "at 90° to its shortest bond (to C)", "isotope": "14N", "quadrupole_coupling_size_MHz": 3.22, "highest_NQR_line_MHz": 2.53}, "N2": {"Vzz_1e21_V_per_m2": -6.77, "asymmetry": 0.11, "Vzz_axis": "at 90° to its shortest bond (to C)", "isotope": "14N", "quadrupole_coupling_size_MHz": 3.35, "highest_NQR_line_MHz": 2.6}}}, "structure": {"cell": {"a": 7.376, "b": 8.708, "c": 9.416, "alpha": 97.28, "beta": 109.92, "gamma": 103.12}, "sites": [["C", "2i", 0.0078, 0.4954, 0.0819], ["C", "2i", 0.2272, 0.5425, 0.1926], ["C", "2i", 0.2459, 0.672, 0.4441], ["C", "2i", 0.2547, 0.3899, 0.398], ["C", "2i", 0.2568, 0.8034, 0.6914], ["C", "2i", 0.2684, 0.3865, 0.5535], ["C", "2i", 0.2714, 0.5224, 0.6431], ["C", "2i", 0.2814, 0.2352, 0.61], ["C", "2i", 0.4021, 0.1204, 0.0884], ["C", "2i", 0.4627, 0.9256, 0.7734], ["H", "2i", 0.0686, 0.6278, 0.9175], ["H", "2i", 0.0678, 0.4228, 0.8796], ["H", "2i", 0.0732, 0.897, 0.2827], ["H", "2i", 0.1075, 0.0774, 0.2741], ["H", "2i", 0.139, 0.0368, 0.9225], ["H", "2i", 0.1415, 0.1374, 0.5493], ["H", "2i", 0.153, 0.859, 0.6193], ["H", "2i", 0.1987, 0.761, 0.7758], ["H", "2i", 0.304, 0.6657, 0.1947], ["H", "2i", 0.3037, 0.4598, 0.1587], ["H", "2i", 0.2886, 0.5315, 0.763], ["H", "2i", 0.3114, 0.2548, 0.7335], ["H", "2i", 0.3997, 0.1917, 0.5886], ["H", "2i", 0.4442, 0.0416, 0.8158], ["H", "2i", 0.4603, 0.0518, 0.3059], ["O", "2i", 0.0019, 0.9753, 0.2494], ["O", "2i", 0.2253, 0.0102, 0.0204], ["O", "2i", 0.2374, 0.7972, 0.3984], ["O", "2i", 0.2536, 0.2747, 0.3058], ["O", "2i", 0.453, 0.2412, 0.0417], ["N", "2i", 0.2448, 0.5351, 0.3517], ["N", "2i", 0.258, 0.6603, 0.5911]], "relaxed_in": "r²SCAN+rVV10", "starting_structure": "a measured one from the Crystallography Open Database"}, "ground_state": {"method": "r²SCAN+rVV10", "program": "dft", "energy_above_hull_meV_per_atom": 131, "magnetic_order": "none"}, "notes_on_the_results": {"notes": ["By Löwdin's projections, N1's p orbital along the axis of Vzz holds 1.52 electrons, and the two across it 1.20 each on average; N2's p orbital along the axis of Vzz holds 1.51 electrons, and the two across it 1.19 each on average. These counts move charge from anions to cations, so they compare only between sites with like neighbours, and to about 0.03 electron. In our tests such counts followed large changes of a gradient, but not always those of about 10%.", "Where the asymmetry is near 1, Vzz's sign and axis say little.", "The remaining notes are on the crystal's structure and ground state.", "Its volume ends 5% smaller than in the measured structure from which it began. The calculation leaves out thermal and zero-point expansion."]}, "run_times": {"this_property": ["r²SCAN+rVV10 single point with electric field gradients (64 atoms, 80 k-points): 23 s on 16 vCPUs (AMD EPYC).", "r²SCAN+rVV10 single point (64 atoms, 80 k-points): 38 s on 16 vCPUs (AMD EPYC).", "Together these used 16 vCPU-minutes."]}}